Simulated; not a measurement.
{"formula": "K2CeMgTe4", "space_group": "P2/m", "property": "band gap", "method": {"name": "HSE06, without phonons or spin–orbit coupling, but for the values that name the coupling", "program": "dft", "known_error": "In our three tests on gaps that end in an empty f level, HSE06 without spin–orbit coupling lay 0 to 1.1 eV above the measured optical gap."}, "notes": ["HSE06's band edges were sought on its k-mesh, at points where the ground state's bands lie at or near their edges, and where its own levels pointed to a narrower gap. So a place that symmetry doesn't fix is usually taken from those bands, and is only rough.", "The change that spin–orbit coupling makes to the gap is from HSE06 made self-consistent with it.", "Coordinates of k are in the reciprocal axes of the conventional cell.", "The remaining notes are on the crystal's structure and ground state.", "r²SCAN leaves the 4f electron of trivalent Ce at the Fermi level, which can make an insulator a metal. A partly filled 4f shell has several states in r²SCAN, and a calculation can end in one that is up to 0.1 eV per atom above the lowest."], "caution": "The crystal's structure or ground state is in some doubt; see the notes after the results.", "values": {"band_gap_eV": 1.31, "gap_type": "indirect", "valence_top_at": "near k = (0, 0.07, 0)", "conduction_bottom_at": "zone-boundary point k = (0.5, 0.5, 0)", "least_direct_gap_eV": 1.49, "least_direct_gap_at": "zone-boundary point k = (0.5, 0, 0)", "band_gap_with_spin_orbit_eV": 1.06, "least_direct_gap_with_spin_orbit_eV": 1.32}, "structure": {"cell": {"a": 7.617, "b": 4.482, "c": 8.493, "beta": 108.04}, "sites": [["K", "1a", 0, 0, 0], ["K", "1e", 0.5, 0.5, 0], ["Ce", "1f", 0, 0.5, 0.5], ["Mg", "1g", 0.5, 0, 0.5], ["Te", "2m", 0.2403, 0, 0.7118], ["Te", "2n", 0.2712, 0.5, 0.2988]], "relaxed_in": "r²SCAN+rVV10", "starting_structure": "a calculated one from the Alexandria database"}, "ground_state": {"method": "r²SCAN+rVV10", "program": "dft", "energy_above_hull_meV_per_atom": 64, "band_gap_eV": 0.66, "band_gap_with_spin_orbit_eV": 0.49, "magnetic_order": "none"}, "notes_on_the_results": {"notes": ["The remaining notes are on the crystal's structure and ground state.", "Its Ce comes out tetravalent, with no moment, which is doubtful in a compound without N, O, F or Cl: in our tests Ce was trivalent in all 30 such compounds that had a gap and a measured structure, though most of their formulas ask for that. So the real crystal, if it exists, may have moments on Ce, and then a narrower gap or none, whatever the method's usual error."]}, "run_times": {"this_property": ["HSE06 single point with band energies, 2 runs (8 atoms): 63 s (18 k-points, bands at 3 k-points) and 3.2 min (54 k-points, bands at 9 k-points) on 16 vCPUs (Intel Xeon).", "HSE06+SOC single point with band energies (8 atoms, 18 k-points, bands at 3 k-points): 11 min on 16 vCPUs (Intel Xeon).", "Together these used 4.1 vCPU-hours."]}}